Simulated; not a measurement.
{"formula": "BaCa2AgF8", "space_group": "P-1", "property": "relaxed structure and formation energy", "method": {"name": "r²SCAN", "program": "dft", "known_error": "On oxides and halides in our tests, it missed measured formation enthalpies by 0.07 eV per atom and volumes by 1% on average. Its competing phases and elements may have used any of our builds. Put on one zero, their energies agreed within 0.13 meV per atom in nine of ten, but about one magnetic run in fifty ended in another state."}, "notes": ["The hull is built from a list of measured and predicted phases of these elements, in the same method. Most of those were relaxed by a learned potential and then loosely by DFT, which in a few left the potential's cell as it was.", "In our tests the cohesive energies of 22 transition metals missed by 0.4 eV per atom on average, and a compound carries its elements' errors in proportion.", "A label such as F1 counts that element's sites, in the structure's order.", "The formation energy is relative to fcc Ag, bcc Ba, fcc Ca and F₂ molecules.", "Our list of phases has no other structure of this formula, so none was compared.", "r²SCAN can choose the wrong magnetic order, or give one to a crystal that really has none."], "caution": "Some of these results are doubtful; see the notes after them.", "values": {"formation_energy_eV_per_atom": -3.438, "energy_above_hull_meV_per_atom": 68, "cohesive_energy_eV_per_atom": 4.78, "band_gap_eV": 1.27, "gap_is_direct": false, "least_direct_gap_eV": 1.45, "density_g_per_cm3": 4.34, "volume_Å3_per_atom": 15.23, "magnetic_order": "ferromagnetic", "kind_of_order_is_decided_in_this_method": false, "net_moment_μB_per_formula_unit": 1.0, "dimensions_of_bonding": 3, "is_polar": false, "nearest_neighbours_Å": {"Ag–F": 2.08, "Ca–F": 2.29, "Ba–F": 2.53}, "neighbours": {"Ag": "8 F (4 at 2.08 to 2.19 and 4 at 2.78 to 2.81 Å) [distorted AgF₈ cube]", "Ba": "8 F at 2.53 to 2.64 Å [BaF₈ cube]", "Ca": "8 F at 2.29 to 2.63 Å [CaF₈ cube]", "F1": "2 Ca at 2.29 and 2.30 Å (123° apart), 1 Ba at 2.61 Å and 1 Ag at 2.81 Å", "F2": "1 Ag at 2.08 Å, 2 Ca at 2.47 and 2.63 Å and 1 Ba at 2.64 Å", "F3": "2 Ag at 2.19 and 2.78 Å and 2 Ca at 2.38 and 2.41 Å", "F4": "2 Ca at 2.35 and 2.48 Å and 2 Ba at 2.53 and 2.63 Å"}, "shortest_distances_of_other_pairs_Å": {"Ag–Ca": 3.78, "Ca–Ca": 3.81, "Ba–Ca": 3.92, "Ag–Ba": 3.95}, "lowest_mixture_of_other_formulas": [{"formula": "CaAgF4", "space_group": "I4/mcm", "share_of_atoms": 0.5, "formation_energy_eV_per_atom": -2.798, "structure_is_by_analogy": true}, {"formula": "BaF2", "space_group": "Fm-3m", "share_of_atoms": 0.25, "formation_energy_eV_per_atom": -4.183, "structure_is_from": "the Materials Project"}, {"formula": "CaF2", "space_group": "Fm-3m", "share_of_atoms": 0.25, "formation_energy_eV_per_atom": -4.245, "structure_is_from": "the Materials Project"}], "energy_above_that_mixture_meV_per_atom": 68}, "structure": {"cell": {"a": 4.028, "b": 5.762, "c": 7.907, "alpha": 86.18, "beta": 89.67, "gamma": 86.34}, "sites": [["Ag", "1a", 0, 0, 0], ["Ba", "1b", 0, 0, 0.5], ["Ca", "2i", 0.496, 0.4886, 0.7598], ["F", "2i", 0.0223, 0.3209, 0.2523], ["F", "2i", 0.0454, 0.2173, 0.7811], ["F", "2i", 0.4326, 0.7518, 0.9845], ["F", "2i", 0.5096, 0.7209, 0.4843]], "relaxed_in": "r²SCAN", "before_relaxation": {"source": "a calculated one from the Alexandria database", "space_group": "P-1", "cell": {"a": 4.185, "b": 5.842, "c": 8.024, "alpha": 86.9, "beta": 88.76, "gamma": 88.01}, "sites": [["Ag", "1a", 0, 0, 0], ["Ba", "1b", 0, 0, 0.5], ["Ca", "2i", 0.4673, 0.4974, 0.7564], ["F", "2i", 0.0419, 0.3367, 0.261], ["F", "2i", 0.1044, 0.1943, 0.7809], ["F", "2i", 0.3958, 0.7384, 0.9904], ["F", "2i", 0.4907, 0.7246, 0.4865]]}}, "notes_on_the_results": {"notes": ["DFT reaches this structure both by itself and after a learned potential has taken the relaxation's first steps. No distortion of lower symmetry was looked for, except any that an order of spins or orbitals brings, so the crystal may be unstable against one.", "Another state ties with parallel spins, which are shown by convention.", "The lowest orders that were compared lie within 1 meV per magnetic atom of each other, so in this method the crystal would order only below about 10 K, if at all, unless other pairs of spins couple more strongly.", "Through its 8 F, Ag shares edges with 2 Ag, 2 Ba and 8 Ca. Through its 8 F, Ba shares edges with 2 Ag, 2 Ba and 8 Ca. Through its 8 F, Ca shares edges with 4 Ag, 4 Ba and 4 Ca.", "The magnetic order is undecided, since the lowest states are too close to rank with confidence.", "The gap depends on the order: in r²SCAN and on the same k-points, another state, with opposed spins and no net moment, has a gap that is 0.08 eV wider.", "The band gap runs from the top of the valence bands at the zone-boundary point k = (0.5, 0, 0.5) in the majority spin to the bottom of the conduction bands at a point near k = (0.2, 0.26, 0.01) in the other. The least direct gap within one spin lies at Γ. Here k is in the reciprocal axes of the conventional cell.", "Without a U, the gap in r²SCAN of a compound with moments on an open d shell can be several times too narrow."]}, "run_times": {"relaxation_and_ground_state": ["The learned potential PET-MAD, first guess at the structure, which DFT may not use (12 atoms): 13 s on 4 vCPUs (AMD EPYC).", "r²SCAN single point, 7 runs (12 atoms): from 10 s (48 k-points, light settings) to 19 s (48 k-points, spin-polarised) on 4 vCPUs (AMD EPYC), summing to 1.8 min.", "r²SCAN single point, 10 runs (spin-polarised): from 7 s (24 atoms, 24 k-points, light settings) to 28 s (24 atoms, 120 k-points) on 16 vCPUs (AMD EPYC), summing to 2.2 min.", "r²SCAN relaxation, 2 runs (12 atoms, spin-polarised): 11 s (48 k-points, 5 steps) and 14 s (32 k-points, 7 steps) on 16 vCPUs (AMD EPYC).", "r²SCAN single point with band energies, 2 runs (12 atoms, 240 k-points, spin-polarised): 20 s (bands at 29 k-points) and 29 s (bands at 174 k-points) on 16 vCPUs (AMD EPYC).", "Together these used 62 vCPU-minutes."]}}